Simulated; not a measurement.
{"formula": "MgHg4Se5", "space_group": "I-4m2", "property": "electric field gradients and quadrupole couplings", "method": {"name": "r²SCAN+rVV10", "program": "dft", "known_error": "These runs use's own PAW data, which differ from the ground state's."}, "notes": ["The gradients are for atoms at rest. Vzz is the tensor's principal value of largest size. A coupling is the size of eQVzz/h, for the isotope's tabulated quadrupole moment Q (Stone, IAEA, INDC(NDS)-0833, 2021). A site's number counts its element's sites in the structure's order.", "Spin–orbit coupling is left out, which can move the gradients at and beside Hg. In our tests it moved some heavy elements' by next to nothing, and Bi's in Bi₂Se₃ by over half."], "caution": "Some of these results are doubtful; see the notes after them.", "structure": {"cell": {"a": 4.323, "c": 30.367}, "sites": [["Mg", "2a", 0, 0, 0], ["Hg", "4e", 0, 0, 0.199], ["Hg", "4e", 0, 0, 0.403], ["Se", "2c", 0, 0.5, 0.25], ["Se", "4f", 0, 0.5, 0.0457], ["Se", "4f", 0, 0.5, 0.6481]], "relaxed_in": "r²SCAN+rVV10", "starting_structure": "a calculated one, made by putting other elements into a structure from the Materials Project or the Crystallography Open Database and relaxing it with the learned potential PET-OMat"}, "values": {"sites": {"Mg": {"Vzz_1e21_V_per_m2": 0.51, "asymmetry": 0.0, "isotope": "25Mg", "quadrupole_coupling_size_MHz": 2.47, "highest_NQR_line_MHz": 0.74}, "Hg1": {"Vzz_1e21_V_per_m2": -0.91, "asymmetry": 0.35, "Vzz_axis": "along c", "isotope": "201Hg", "quadrupole_coupling_size_MHz": 8.47, "highest_NQR_line_MHz": 4.32}, "Hg2": {"Vzz_1e21_V_per_m2": -1.0, "asymmetry": 0.85, "Vzz_axis": "along c", "isotope": "201Hg", "quadrupole_coupling_size_MHz": 9.33, "highest_NQR_line_MHz": 5.19}, "Se1": {"Vzz_1e21_V_per_m2": 0.44, "asymmetry": 0.0}, "Se2": {"Vzz_1e21_V_per_m2": 12.3, "asymmetry": 0.98}, "Se3": {"Vzz_1e21_V_per_m2": 0.32, "asymmetry": 0.47}}}, "ground_state": {"method": "r²SCAN+rVV10", "program": "dft", "energy_above_hull_meV_per_atom": 31, "magnetic_order": "none"}, "notes_on_the_results": {"notes": ["At Mg, Se1, Se2 and Se3, a coarser mesh of k-points may change the gradient by up to a quarter, or by 0.04 × 10²¹ V/m² where it is small.", "We haven't compared a gradient at Hg1 and Hg2 with measurement, so the known error doesn't cover it.", "Where the asymmetry is near 1, Vzz's sign and axis say little.", "The remaining notes are on the crystal's structure and ground state.", "The ground state's bands, in r²SCAN+rVV10, touch or overlap only slightly, and that functional can close a real gap."]}, "run_times": {"this_property": ["r²SCAN+rVV10 single point with electric field gradients (10 atoms, 1,600 k-points): 2.1 min on 4 vCPUs (AMD EPYC).", "r²SCAN+rVV10 single point with electric field gradients on a coarser k-mesh as a check (10 atoms, 675 k-points): 1.9 min on 4 vCPUs (Intel Xeon).", "Together these used 16 vCPU-minutes."]}}